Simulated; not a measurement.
{"formula": "Pd5GeSi", "space_group": "P4/mmm", "property": "electric field gradients and quadrupole couplings", "method": {"name": "r²SCAN", "program": "our DFT code", "known_error": "In our tests on 74 crystals, 83 quadrupole couplings of various elements lay typically 10% from the measured ones, and within 25% four times in five, though small ones can be far off."}, "notes": ["The gradients are for atoms at rest. Vzz is the tensor's principal value of largest size. A coupling is the size of eQVzz/h, for the isotope's tabulated quadrupole moment Q (Stone, IAEA, INDC(NDS)-0833, 2021). A site's number counts its element's sites in the structure's order."], "caution": "Some of these results are doubtful; see the notes after them.", "structure": {"cell": {"a": 3.919, "c": 6.816}, "sites": [["Pd", "1a", 0, 0, 0], ["Pd", "4i", 0, 0.5, 0.2892], ["Ge", "1c", 0.5, 0.5, 0], ["Si", "1b", 0, 0, 0.5]], "relaxed_in": "r²SCAN", "starting_structure": "a guess, made by putting other elements into another crystal's structure, and relaxing or resizing it with learned potentials"}, "values": {"sites": {"Pd1": {"Vzz_1e21_V_per_m2": -8.72, "asymmetry": 0.0, "isotope": "105Pd", "quadrupole_coupling_size_MHz": 139, "highest_NQR_line_MHz": 41.7}, "Pd2": {"Vzz_1e21_V_per_m2": -4.68, "asymmetry": 0.01, "isotope": "105Pd", "quadrupole_coupling_size_MHz": 74.6, "highest_NQR_line_MHz": 22.4}, "Ge": {"Vzz_1e21_V_per_m2": -0.43, "asymmetry": 0.0, "Vzz_axis": "along c", "isotope": "73Ge", "quadrupole_coupling_size_MHz": 2.06, "highest_NQR_line_MHz": 0.343}, "Si": {"Vzz_1e21_V_per_m2": -0.33, "asymmetry": 0.0}}}, "ground_state": {"method": "r²SCAN", "program": "our DFT code", "energy_above_hull_meV_per_atom": 54, "magnetic_order": "none"}, "notes_on_the_results": {"notes": ["At Ge, a coarser mesh of k-points changes the gradient by 6%.", "By Löwdin's projections, Ge's p orbital along the axis of Vzz holds 0.91 electrons, and the two across it 0.86 each on average. These counts move charge from anions to cations, so they compare only between sites with like neighbours, and to about 0.03 electron. In our tests an imbalance of under 0.2 electron followed the gradient poorly.", "The gradient at Pd1 and Pd2 is what is left of large parts that cancel. In our repeats of gradients over 0.3 × 10²¹ V/m² that passed our other checks, our DFT code's and VASP's sizes differed by over a quarter at 3 of 36 sites of Pd and 12 of 55 of Pt.", "At Pd1, Pd2 and Si, a coarser mesh of k-points may change the gradient by up to a quarter, or by 0.04 × 10²¹ V/m² where it is small."]}, "run_times": {"this_property": ["Our DFT code, r²SCAN single point with electric field gradients (7 atoms, 3,600 k-points): 13 s on 16 vCPUs (AMD EPYC).", "Our DFT code, r²SCAN single point with electric field gradients (7 atoms, 1,728 k-points): 23 s on 4 vCPUs (AMD EPYC).", "Our DFT code, r²SCAN single point (7 atoms, 810 k-points): 13 s on 4 vCPUs (AMD EPYC).", "Together these used 5.9 vCPU-minutes."]}}